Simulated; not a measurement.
{"formula": "Sc6Te2Se", "space_group": "C2/m", "property": "band gap", "method": {"name": "HSE06, without phonons or spin–orbit coupling", "program": "dft", "known_error": "In our tests HSE06 closed several narrow gaps, of up to 0.3 eV, and an optical one of 0.75 eV. A zero can also be false where the real crystal has a lower symmetry."}, "notes": ["The calculation keeps the crystal's symmetry, so it could miss a gap that needs orbitals or charges to order, or atoms to pair."], "structure": {"cell": {"a": 11.52, "b": 3.858, "c": 9.245, "beta": 93.31}, "sites": [["Sc", "4i", 0.0482, 0, 0.2867], ["Sc", "4i", 0.3565, 0, 0.0603], ["Sc", "4i", 0.3627, 0, 0.4556], ["Te", "4i", 0.2533, 0, 0.747], ["Se", "2a", 0, 0, 0]], "relaxed_in": "r²SCAN", "starting_structure": "a calculated one from the Alexandria database"}, "values": {"band_gap_eV": 0.0, "band_gap_with_spin_orbit_eV": null}, "ground_state": {"method": "r²SCAN", "program": "dft", "energy_above_hull_meV_per_atom": 28, "band_gap_eV": 0.0, "band_gap_with_spin_orbit_eV": 0.0, "magnetic_order": "none"}, "notes_on_the_results": {"notes": ["HSE06 with spin–orbit coupling wasn't run, since so plain a metal would have no gap with it either."]}, "run_times": {"this_property": ["HSE06 single point with band energies (9 atoms, 96 k-points, bands at 12 k-points): 2.2 h on 16 vCPUs (Intel Xeon)."]}}